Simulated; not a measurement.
{"what": "the O 1s, Ta 4f and N 1s XPS lines at a defect", "defect": "interstitial O", "place": "3.4 Å inside the electrode from interface 1", "stack": "monoclinic HfO₂(001) between TaN(001) electrodes", "series": ["XPS lines: Interstitial O inside the electrode, for monoclinic HfO₂ between electrodes, by the electrode"], "model": "The clean cell has 310 atoms and an area of 132 Å², with sides of 11.5 and 11.6 Å. It repeats the electrode and the oxide with no vacuum, so it's a shorted capacitor with two interfaces, whose outer planes of metal are 19.0 Å apart. The electrode is 5 atomic planes of stoichiometric rock-salt TaN(001). It's strained by +3.4% and +2.0% in the plane, to fit the oxide, which has r²SCAN's lattice. The oxide has its exact formula, with no further oxygen for the electrode. From interface 1 to 2, its planes of 10 cations have 12, 18, 20, 20, 20, 19 and 11 O atoms before, between and after them. The electrode has drawn O outwards, so that the oxide's outer layers are rebuilt and have O vacancies of their own. The learned potential PET-MAD annealed its faces from 2200 K, with springs that kept the electrode whole and the layers from mixing. r²SCAN took the lowest of 2 such stacks, tried 28 local disturbances on it (none of the last round lowered it by over 0.06 eV), and relaxed its atoms and period. It is one model, and a real interface has many structures. ", "method": "XPS binding energies by ΔSCF in VASP 6.6.1, with plane waves to 420 eV and PAW potentials, in the meta-GGA r²SCAN, the meta-GGA LAK and the GGA PBEsol, each self-consistent. A binding energy is the total energy with one core electron taken from one atom, less the ground state's, with the atoms held. The valence electrons relax about the hole. The hole is spherical and has no spin, and the other core electrons are frozen, so there are no multiplets, spin–orbit splittings, satellites or widths. The structures were relaxed beforehand in our DFT code's r²SCAN. The runs have the one k-point (¼, ¼, 0), 0.2 eV of Gaussian smearing and no spin. The electron goes to the Fermi level, so the cell stays neutral. The hole's periodic images are removed by this study's own model of a Gaussian charge between grounded plates, with the oxide's calculated optical permittivity. The metal's electrons screen the hole, partly on its own atom, whose gain is counted in the bands within about 1 eV of the Fermi level. Holes are made only in the metal and within about 5.5 Å of it, since in so small a cell a further one and its images can pull the oxide's conduction band down to the Fermi level. The defect has the lowest form that a search found near its site, from starts that were built by rule or proposed by learned potentials. It's named as it was built, and its bonds show what it became. Only a few of the added and near atoms have a hole. Most near ones were picked for a bond to an added atom or for the largest change of their potential in our DFT code, so they aren't typical. The Fermi level sets its charge. Its own images are removed by that model too, with the static permittivity and a charge that is fitted to the far atoms' levels. The PAW files are Hf_sv_GW, N, O and Ta_sv_GW. Where mixing didn't settle, a run went on by direct minimisation, and any error from FEXCP is that first try's.", "known_errors": "Against measurements, this study's HSE06 values (r²SCAN's at metals) were off on average by 0.32 eV (28.4%) in 55 shifts of atoms at interfaces or defects (with the right sign in 50 of the 51 of 0.3 eV or more), 0.33 eV (12.1%) in 16 shifts between layers (with the right sign in 16 of the 16 of 0.3 eV or more) and 0.42 eV (42% of a typical shift of 1 eV) in 38 lines counted from another element's or from a metal's Fermi level. Our marks are 25% with nine right signs in ten for each of the first two groups, and 0.5 eV for the third. By those, the first misses. Without GeO₂'s values, whose miss led us to change Ge's PAW file, the first group was 0.29 eV (26.6%) off, and the first misses. 49 more measured values have no calculated one. A measured peak's assignment to a bonding is itself often inferred, and some were measured on another shell, as Ga's and Ge's 3d. Of the shifts in the first two groups, O's 12 were 0.50 eV (32.1%) off. As a test of the frozen core, HSE06's shifts between gas molecules were set against all-electron ΔSCF in PySCF: O 1s was, on average over 15 shifts, 0.02 eV (1%) off; Ta 4f was, in one shift, 0.02 eV (1%) too small; N 1s was, on average over 5 shifts, 0.07 eV (2%) off. The oxide's binding energies include this model's interface dipole, and are probably too high: against 18 measurements, such stacks' barriers for electrons in our DFT code's HSE06 were 0.8 eV off on average (25%) with oxidised interfaces and 1.3 eV (42%) with stoichiometric ones, mostly too low. In r²SCAN, in two stacks on Ru, a 4 × 4 mesh of k-points lowered the metal's line by 0.12 to 0.13 eV, which can be most of a metal atom's shift, and six of the oxide's by up to 0.06 eV (6% of a shift of 1 eV). In four stacks, twice the area moved eight of the oxide's lines by −0.07 to +0.12 eV. It raised most those whose hole draws part of an electron into the oxide, as happens where the barrier is low. ", "notes": ["With the defect, 4 bonds beyond the defect's own atoms have formed or broken, so the changes include a rearrangement of the stack.", "The electrode has drawn O outwards, so that the oxide's outer layers are rebuilt and have O vacancies of their own. "], "conventions": "A shift is positive where the binding energy is higher, and counts from a layer's mean line in the clean stack: O 1s from that of the monoclinic HfO₂(001) and Ta 4f and N 1s from that of the electrode. A mean line is that of the layer's regular inner atoms, with their mean initial state and the mean screening of up to three of them. In the oxide they are those 3 to 5.5 Å from the metal, which screens them more than it would a thick film, and so unevenly that this zero is uncertain by a few tenths of an eV. A shift's initial-state part is that of the core's Kohn–Sham level in the ground state, and its final-state part is the rest, which comes from how the hole is screened. Each binding energy is calculated as a difference from the same line in a gas, and put on an absolute scale by the measured O 1s at 539.9 eV in H₂O (as given in Huang, J. Chem. Theory Comput., 20, 7990, 2024) and N 1s at 405.56 eV in NH₃ (as given in Huang, J. Chem. Theory Comput., 20, 7990, 2024). A shift uses no measured value. Bader charges are our DFT code's, in r²SCAN, without the hole. Atoms keep their numbers in the clean stack. A depth counts from the plane that divides two layers, which an interface's own atoms can lie on either side of. Added atoms follow the last. A change is an atom's binding energy with the defect, less its own in the clean stack. Places in Å count from the defect's centre, with z across the layers.", "mean_lines_of_the_clean_stack": [{"line": "Ta 4f", "layer": "electrode", "inner_atoms": 15, "of_which_a_hole_counts_in_the_mean": 1, "shift_eV": "the zero", "Ta 4f binding energy from the Fermi level, less that of gaseous TaF₅ from the vacuum, eV": {"r²SCAN": -11.95, "LAK": -11.87, "PBEsol": -11.5}, "standard_deviation_of_their_initial_state_shifts_in_PBEsol_eV": 0.22}, {"line": "N 1s", "layer": "electrode", "inner_atoms": 13, "of_which_a_hole_counts_in_the_mean": 1, "shift_eV": "the zero", "N 1s binding energy from the Fermi level, eV": {"r²SCAN": 397.71, "LAK": 397.64, "PBEsol": 398.01}, "standard_deviation_of_their_initial_state_shifts_in_PBEsol_eV": 0.23}, {"line": "O 1s", "layer": "monoclinic HfO₂(001)", "inner_atoms": 36, "of_which_a_hole_counts_in_the_mean": 3, "shift_eV": "the zero", "O 1s binding energy from the Fermi level, eV": {"r²SCAN": 531.67, "LAK": 531.7, "PBEsol": 531.68}, "standard_deviation_of_their_initial_state_shifts_in_PBEsol_eV": 0.31, "part of the line that is screening by the other layers, in the continuum model, eV": -0.33}], "the_same_atoms_in_the_clean_stack": [{"atom": "Ta86", "place": "2.1 Å into the electrode from the electrode's outer plane at interface 1", "bonds_angstrom": {"N83": 2.134, "N106": 2.174, "N92": 2.188, "N54": 2.247, "N82": 2.258, "N79": 2.472}, "bader_charge": 1.75, "Ta 4f shift, eV": {"r²SCAN": -0.19, "LAK": -0.21, "PBEsol": -0.15}, "parts_of_PBEsol's_shift_eV": {"initial_state": -0.2, "final_state": 0.05}, "Ta 4f binding energy from the Fermi level, less that of gaseous TaF₅ from the vacuum, eV": {"r²SCAN": -12.14, "LAK": -12.07, "PBEsol": -11.66}}, {"atom": "N82", "place": "2.2 Å into the electrode from the electrode's outer plane at interface 1", "bonds_angstrom": {"Ta116": 2.135, "Ta64": 2.137, "Ta93": 2.194, "Ta102": 2.215, "Ta94": 2.215, "Ta86": 2.258}, "bader_charge": -1.83, "N 1s shift, eV": {"r²SCAN": 0.59, "LAK": 0.61, "PBEsol": 0.57}, "parts_of_PBEsol's_shift_eV": {"initial_state": 0.44, "final_state": 0.13}, "N 1s binding energy from the Fermi level, eV": {"r²SCAN": 398.3, "LAK": 398.25, "PBEsol": 398.57}}], "with_the_defect": [{"place": "3.4 Å into the electrode from the electrode's outer plane at interface 1", "new_bonds_angstrom": {"Ta64–O311": 2.12, "Ta74–O311": 2.04, "Ta86–O311": 2.02, "Ta102–O311": 2.07}, "broken_bonds_angstrom": {"Ta24–N46": 2.87, "N54–Ta64": 3.17, "N70–Ta74": 3.05, "N82–Ta86": 3.06}, "atoms_with_a_hole": [{"atom": "O311", "which": "added", "place": "3.4 Å into the electrode from the electrode's outer plane at interface 1", "bonds_angstrom": {"Ta86": 2.016, "Ta74": 2.037, "Ta102": 2.069, "Ta64": 2.117}, "bader_charge": -1.29, "O 1s shift, eV": {"r²SCAN": -0.36, "LAK": -0.47, "PBEsol": -0.13}, "parts_of_PBEsol's_shift_eV": {"initial_state": 0.23, "final_state": -0.36}, "O 1s binding energy from the Fermi level, eV": {"r²SCAN": 531.31, "LAK": 531.22, "PBEsol": 531.55}}, {"atom": "Ta86", "which": "bonded to the added O", "place": "2.3 Å into the electrode from the electrode's outer plane at interface 1", "bonds_angstrom": {"O311": 2.016, "N79": 2.064, "N83": 2.13, "N106": 2.162, "N92": 2.172, "N54": 2.224}, "bader_charge": 2.27, "Ta 4f shift, eV": {"r²SCAN": 0.5, "LAK": 0.56, "PBEsol": 0.4}, "parts_of_PBEsol's_shift_eV": {"initial_state": 0.36, "final_state": 0.04}, "Ta 4f binding energy from the Fermi level, less that of gaseous TaF₅ from the vacuum, eV": {"r²SCAN": -11.45, "LAK": -11.31, "PBEsol": -11.1}, "change_eV": {"r²SCAN": 0.69, "LAK": 0.77, "PBEsol": 0.56}, "parts_of_PBEsol's_change_eV": {"initial_state": 0.56, "final_state": 0.0}}, {"atom": "N82", "which": "2.4 Å from the defect's centre", "place": "2.1 Å into the electrode from the electrode's outer plane at interface 1", "bonds_angstrom": {"Ta93": 2.061, "Ta116": 2.063, "Ta94": 2.162, "Ta64": 2.183, "Ta102": 2.214}, "bader_charge": -1.75, "N 1s shift, eV": {"r²SCAN": -0.19, "LAK": -0.18, "PBEsol": -0.21}, "parts_of_PBEsol's_shift_eV": {"initial_state": -0.37, "final_state": 0.16}, "N 1s binding energy from the Fermi level, eV": {"r²SCAN": 397.52, "LAK": 397.46, "PBEsol": 397.79}, "change_eV": {"r²SCAN": -0.78, "LAK": -0.79, "PBEsol": -0.78}, "parts_of_PBEsol's_change_eV": {"initial_state": -0.8, "final_state": 0.02}}], "near_atoms_angstrom": {"O311": [0.0, 0.0, 0.0], "Ta86": [-1.18, 1.21, 1.11], "Ta74": [1.09, 1.52, -0.81], "Ta102": [1.3, -1.09, 1.18], "Ta64": [-0.85, -1.71, -0.9], "N54": [-1.52, 1.38, -1.09], "N70": [1.48, -1.5, -0.98], "N82": [-0.79, -1.82, 1.28], "N92": [0.87, 1.9, 1.3], "N30": [-0.76, -1.08, -2.93], "Ta50": [1.44, -0.64, -2.85], "N60": [-2.98, -1.18, -0.97], "N83": [-3.16, 0.43, 1.18], "Ta126": [0.83, 1.02, 3.22], "N40": [0.99, 1.45, -3.04], "Ta73": [3.43, -0.4, -0.78], "Ta116": [-0.84, -1.21, 3.25]}, "PBEsol's initial-state changes of the near atoms' lines, with no hole, eV": {"Ta86 4f": 0.56, "Ta74 4f": 0.07, "Ta102 4f": 0.23, "Ta64 4f": 0.27, "N54 1s": -0.66, "N70 1s": -0.57, "N82 1s": -0.8, "N92 1s": -0.11, "N30 1s": 0.16, "Ta50 4f": 0.16, "N60 1s": 0.14, "N83 1s": 0.01, "Ta126 4f": -0.06, "N40 1s": 0.28, "Ta73 4f": 0.11, "Ta116 4f": 0.24}}], "agreement_of_the_functionals_on_the_changes": {"margin": 0.1, "all methods": {"on_each_atom's_sign": {"agree": 2, "disagree": 0}, "on_each_pair's_order": {"agree": 1, "disagree": 0}}, "LAK against r²SCAN": {"on_each_atom's_sign": {"agree": 2, "disagree": 0}, "on_each_pair's_order": {"agree": 1, "disagree": 0}, "mean_difference": 0.035, "mean_absolute_difference_as_percent_of_the_mean_size": 6.1, "mean_absolute_difference_in_changes_between_atoms_as_percent_of_their_mean_size": 6.1}, "PBEsol against r²SCAN": {"on_each_atom's_sign": {"agree": 2, "disagree": 0}, "on_each_pair's_order": {"agree": 1, "disagree": 0}, "mean_difference": -0.065, "mean_absolute_difference_as_percent_of_the_mean_size": 8.8, "mean_absolute_difference_in_changes_between_atoms_as_percent_of_their_mean_size": 8.8}}, "median minutes for one hole on 32 CPUs, with each functional starting from the last one's orbitals": {"PBEsol": 15.4, "r²SCAN": 9.5, "LAK": 13.6}, "run_times": ["single points of the ground state in VASP, in PBEsol, then r²SCAN, then LAK, 2 runs (310 to 311 atoms): 1,459 to 1,639 s each on 32 vCPUs (AMD EPYC, Intel Xeon).", "single points with a core hole in VASP, in PBEsol, then r²SCAN, then LAK, 10 runs (310 to 311 atoms): 1,599 to 4,061 s each on 32 vCPUs (AMD EPYC, Intel Xeon)."]}